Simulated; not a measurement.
{"formula": "Y4Si3", "space_group": "I-43d", "property": "Bader charges", "method": {"name": "r²SCAN, with Bader's analysis of the density", "program": "our DFT code", "known_error": "In our tests on over 100 crystals, our DFT code's and VASP's mean charges of an element differed by 0.01 e in the median, and by about 0.3 e at most, in perchlorates, where our DFT code's match a calculation with all the electrons."}, "notes": ["A Bader charge is not an oxidation state: in a salt it's usually smaller, and in an alloy it also counts how the atoms share the space.", "Our own script averages the atoms' charges, and gives any maximum of the density on a bond between two like atoms of a non-metal or metalloid to those atoms.", "Electrons between the atoms, as in an electride, count as an atom's unless the density has a maximum there."], "values": {"mean_charges_e": {"Y": 1.61, "Si": -2.15}, "mean_basin_volumes_Å3": {"Y": 16.9, "Si": 34.2}}, "structure": {"cell": {"a": 8.795}, "sites": [["Y", "16c", 0.0658, 0.0658, 0.0658], ["Si", "12a", 0.375, 0, 0.25]], "relaxed_in": "r²SCAN", "starting_structure": "a calculated one, made by putting other elements into a structure from the Materials Project or the Crystallography Open Database and relaxing it with the learned potential PET-OMat"}, "ground_state": {"method": "r²SCAN", "program": "our DFT code", "energy_above_hull_meV_per_atom": 6, "magnetic_order": "none"}, "run_times": {"this_property": ["Our DFT code, r²SCAN single point with Bader charges (14 atoms, 7×7×7 k-mesh): 18 s on 4 vCPUs (AMD EPYC)."]}}